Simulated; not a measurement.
{"formula": "La5Cu2Au5", "space_group": "C2/m", "property": "orbital make-up of the electronic states", "method": {"name": "r²SCAN, with Löwdin's projections of the states", "program": "our DFT code", "known_error": "In our tests on 61 crystals, our DFT code and VASP agreed within 0.05 eV on a centre and 1 point on a share nine times in ten, but another choice of orbitals often changes a share by 10 to 60% of itself, and typically moves a centre by 0.1 eV, or by 0.3 for an early metal's d and 0.7 for a metal's p."}, "notes": ["Our DFT code projects the states on free atoms' orbitals, made orthogonal by Löwdin's method, and our own script averages over energy, so counts and shares are approximate.", "A shell's centre is the mean energy of the middle 80% of its filled states, over all its element's atoms, and its marks are the means around their 10% and 90% points. Its count includes its share of the bonds, so a formally empty shell has one too.", "Energies are from the Fermi level, and states are counted down to −12 eV, or −17 for La 5d. A shell may have gaps between its marks, so its centre is a mean and needn't be a level. Weight in a distant band can pull a mark far out, and the centre too.", "Densities of states are of both spins, and are converged to about 5%, except beside narrow peaks and in dips. Those at the Fermi level are averaged over about 0.1 eV, so beside a steep edge they take in its tail.", "The rest of the states lies in shells that aren't named, such as most elements' outer s, or in no orbital, as between the atoms. Most metals' empty p shells aren't projected on, so their neighbours' counts and shares take in part of that weight.", "The d shell of La is wide enough to take in part of the neighbours' states, so its weight in the filled states and at the Fermi level can be too high.", "The f shell of La is empty in the free atom, so its count is mixed in from other states, and its weight in the filled states and at the Fermi level depends much on the projection.", "These states are calculated without spin–orbit coupling, which would split Au 5d."], "structure": {"cell": {"a": 16.369, "b": 4.217, "c": 11.754, "beta": 132.02}, "sites": [["La", "2a", 0, 0, 0], ["La", "4i", 0.1001, 0, 0.4087], ["La", "4i", 0.1978, 0, 0.8145], ["Cu", "4i", 0.3612, 0, 0.7423], ["Au", "2d", 0, 0.5, 0.5], ["Au", "4i", 0.2568, 0, 0.3309], ["Au", "4i", 0.4309, 0, 0.1433]], "relaxed_in": "r²SCAN", "starting_structure": "a calculated one from the Alexandria database"}, "values": {"filled_shells": {"La 5d": {"electrons_per_atom": 2.2, "centre_eV": -2.39, "lower_mark_eV": -5.5, "upper_mark_eV": -0.2}, "La 4f": {"electrons_per_atom": 0.2, "centre_eV": -2.26, "lower_mark_eV": -5.3, "upper_mark_eV": -0.2}, "Cu 3d": {"electrons_per_atom": 9.7, "centre_eV": -3.07, "lower_mark_eV": -4.3, "upper_mark_eV": -2.6}, "Au 5d": {"electrons_per_atom": 9.6, "centre_eV": -5.04, "lower_mark_eV": -5.7, "upper_mark_eV": -4.0}}, "states_at_the_fermi_level_per_eV_per_atom": 0.63, "mean_states_per_eV_per_atom_in_ranges_from_the_fermi_level": {"−1.5 to 0 eV": 0.51, "−0.3 to 0 eV": 0.63, "0 to 0.3 eV": 0.72, "0 to 1.5 eV": 1.08}, "shares_at_the_fermi_level_percent": {"La 5d": 61, "La 4f": 7, "Au 5d": 4, "Cu 3d": 1, "the rest": 26}, "states_at_the_fermi_level_per_eV_per_atom_of_its_element": {"La 5d": 0.93, "La 4f": 0.11, "Cu 3d": 0.05, "Au 5d": 0.058}}, "ground_state": {"method": "r²SCAN", "program": "our DFT code", "energy_above_hull_meV_per_atom": 42, "magnetic_order": "none"}, "notes_on_the_results": {"notes": ["Within 1.5 eV of the Fermi level the density of states, per eV and atom and averaged over about 0.1 eV, is highest (1.36) at +0.90 eV. Within 1.5 eV of the Fermi level it is lowest (0.23) at the lower end of that range."]}, "run_times": {"this_property": ["Our DFT code, r²SCAN single point with density of states (12 atoms, 9×9×9 k-mesh, 17×17×17 k-mesh for the density of states): 4.7 min on 16 vCPUs (AMD EPYC)."]}}